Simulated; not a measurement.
{"material": "amorphous SiO₂/largely crystalline HfO₂ with an oxide layer of 75% Mo and 25% Gd", "family": "dipole layers between amorphous silica and largely crystalline hafnia", "design": {"dopant": "Mo", "codopant": "Gd", "share": 25}, "added_cations_1e14_per_cm2": {"Gd": 1.81, "Mo": 5.44}, "method": "Learned potentials made this structure. NEP89 quenched the two films, and PET-MAD relaxed them, and then, with every mass set to 25 u, melted the middle of the stack at 5000 K, held it at 3200 K for 4.5 ps, cooled it to 1400 K in 9 ps and then to 100 K, and relaxed it. r²SCAN in VASP at 420 eV (PAW, Γ point, dipole correction) then relaxed it for up to 12 steps, towards 0.12 eV/Å. Atoms tagged 0 stayed where the potentials put them, and those tagged 2 moved as one body. A threshold shift is the vacuum step of a blank, which is the same stack with a layer of HfO₂, less this stack's. The learned potential is poor for open 4f shells, so it melted Y in place of Gd, and only the DFT relaxation tells the two apart. There Gd is trivalent, with its 4f electrons held in the core, so their levels are left out of the gap. Our DFT code has no PAW file of Eu, Gd or Yb with 4f in the core, so VASP calculated these cells. The undoped ones are our DFT code's.", "check_against_measurements": "This method missed its check: for six elements, differences between mean shifts were 0.32 V off, where 0.25 was allowed and predicting no change gives 0.44. That supports a large change's direction, and not its size. The other quantities are unchecked. Measured with Gd alone, in other stacks: about −0.35 V from a cap of unknown dose, though +0.11 V without the gate's silicon overlayer (Caraveo-Frescas et al., Applied Physics Letters, 2012). No measured shift was compared for Mo.", "limits": "There is no silicon channel, gate metal or fixed charge, and the layer was put at the interface by hand. The potentials have no explicit long-range electrostatics. PET-MAD's energies favour large dipoles more than r²SCAN's do, so it probably exaggerates differences between layers. The slab's free faces can set its gap. The melt's height is fixed by an assumed volume for each oxide, which the added thickness mostly repeats.", "note": "This is one small glass. Its step scatters from glass to glass by 0.6 to 1.2 V, depending on the layer, so only the mean of many is a prediction. A state's shares are of its weight inside VASP's PAW spheres, and another division would give other shares.", "zero_of_the_shifts": "The blank only adds HfO₂ to HfO₂, which should shift nothing, yet its vacuum step lies 0.26 ± 0.05 V from that of the stack with no layer, for an unknown cause. So the zero of these shifts is unsure by about that much, and those from the blank were mostly more negative than the measured ones.", "threshold_shift_of_all_cells_V": {"mean": -0.372, "standard_error": 0.076, "cells": 127, "mean_from_the_stack_with_no_layer": -0.111}, "r2SCAN": {"vacuum_step_hafnia_less_silica_eV": -0.515, "slab_gap_eV": 2.654, "highest_filled_state_shares": {"O": 0.95, "Si": 0.0, "Hf": 0.05, "Mo": 0.0, "Gd": 0.0}, "lowest_empty_state_shares": {"O": 0.28, "Si": 0.01, "Hf": 0.0, "Mo": 0.71, "Gd": 0.0}, "threshold_shift_V": -1.034, "largest_force_left_eV_per_angstrom": 0.213, "dopants": {"Gd": {"effective_coordination_number": 5.81, "oxygen_bond_angstrom": 2.318, "share_of_its_oxygens_on_Si": 0.31, "share_of_its_oxygens_on_Hf": 0.31}, "Mo": {"effective_coordination_number": 4.0, "oxygen_bond_angstrom": 1.795, "share_of_its_oxygens_on_Si": 0.35, "share_of_its_oxygens_on_Hf": 0.31}}, "Si_O_Si_bridges": 43, "oxygens_on_one_Si": 11, "O_O_bonds": 0}, "structure_from_the_learned_potentials": {"cell_angstrom": [10.5, 10.5, 30.0], "elements": "O O Si O O O O O O O Si O O O Si Si O O Si Si O O Si Si O O Si O Si Si O Si Si Si Si Si O Si Si O Si O Si O O O O O Si O O O O O O Si O O O O O O O Si O O Si O O O O O Hf O O Hf O O O O O Hf Hf Hf O Hf O O O O Hf O O O Hf O O Hf Hf O O O O O O O Hf O O O Hf Hf Hf O O O O O O O O Hf O O O Hf Hf Hf O Hf O Hf O O Hf O O O O Hf Hf Hf O O O O O O O O Mo O O O O O O O O Mo Mo O O O Mo O Mo O O Gd Mo Gd O", "tags": "01011101001011010000100101111100011100000000010100001111011111011111100021121221221111222221221111221121121221112112212122112112122221121122122111111111111111111111111111111", "positions_angstrom": [[8.918, 8.432, 8.185], [7.821, 7.384, 13.124], [9.775, 1.052, 6.952], [8.192, 10.285, 9.932], [8.406, 7.491, 10.522], [5.828, 0.626, 10.797], [4.837, 8.443, 7.783], [9.852, 4.694, 14.492], [6.283, 1.078, 8.399], [0.777, 1.049, 6.364], [5.901, 9.906, 13.504], [5.702, 6.305, 5.355], [1.032, 10.205, 10.245], [4.77, 6.528, 9.762], [7.134, 6.383, 6.227], [1.359, 9.798, 11.78], [3.78, 4.45, 5.1], [2.109, 9.531, 5.24], [1.842, 8.138, 6.081], [5.511, 2.351, 7.754], [7.459, 10.164, 13.372], [2.535, 3.349, 7.054], [4.111, 5.93, 5.751], [7.868, 3.951, 10.157], [6.579, 3.515, 7.531], [0.064, 8.999, 12.376], [0.551, 1.16, 9.727], [4.299, 4.497, 11.49], [8.282, 6.48, 11.802], [7.992, 8.7, 9.542], [4.159, 5.885, 7.375], [8.142, 3.76, 7.253], [2.794, 3.078, 8.623], [0.998, 2.058, 12.484], [2.716, 4.342, 11.288], [10.159, 3.226, 15.106], [8.94, 2.442, 6.652], [2.239, 0.499, 5.938], [9.228, 8.556, 6.595], [8.087, 7.658, 5.825], [5.133, 6.892, 8.218], [8.111, 5.044, 6.228], [3.501, 2.99, 5.789], [4.367, 2.756, 8.822], [4.866, 2.257, 6.279], [0.108, 1.968, 11.098], [2.849, 6.98, 5.432], [6.358, 4.47, 9.939], [3.508, 9.333, 8.113], [3.264, 0.193, 7.219], [6.653, 6.576, 7.77], [2.259, 8.384, 7.65], [6.335, 8.708, 9.762], [2.027, 5.695, 11.85], [2.152, 3.156, 12.215], [5.232, 9.627, 10.577], [0.204, 7.961, 6.138], [2.407, 4.24, 9.697], [7.769, 2.348, 10.416], [6.36, 6.168, 11.869], [5.13, 9.232, 12.164], [1.741, 0.605, 12.642], [8.663, 4.085, 8.764], [7.092, 0.996, 9.862], [3.842, 9.677, 9.695], [8.48, 4.886, 11.324], [5.394, 5.422, 10.769], [1.847, 1.857, 9.079], [0.903, 8.497, 18.664], [9.102, 10.183, 6.343], [2.8, 1.732, 5.007], [9.939, 0.973, 8.572], [10.28, 8.011, 24.566], [3.434, 7.361, 19.608], [8.523, 2.712, 21.136], [6.779, 2.763, 24.569], [1.573, 5.177, 21.315], [1.532, 4.056, 24.941], [3.279, 1.288, 23.179], [4.299, 6.327, 13.477], [10.278, 9.262, 22.983], [3.279, 2.762, 24.567], [3.044, 9.07, 20.937], [7.894, 3.53, 17.5], [5.109, 2.461, 21.072], [5.092, 1.11, 19.559], [8.53, 1.617, 24.993], [3.279, 6.539, 23.181], [6.78, 6.538, 23.181], [8.528, 9.306, 24.941], [8.53, 5.426, 23.468], [8.586, 10.497, 21.394], [10.28, 6.54, 23.177], [1.528, 1.615, 24.991], [4.68, 8.18, 18.375], [4.965, 4.994, 21.257], [9.548, 7.094, 15.466], [8.524, 1.283, 19.714], [3.28, 8.012, 24.568], [5.029, 1.616, 24.992], [10.109, 5.603, 19.574], [7.751, 8.717, 15.798], [10.279, 1.289, 23.18], [2.652, 4.742, 19.037], [8.707, 8.036, 20.845], [5.03, 6.866, 24.993], [1.548, 6.369, 19.478], [6.778, 9.261, 22.984], [10.278, 4.013, 22.986], [5.047, 10.2, 21.343], [6.642, 3.814, 20.855], [8.224, 6.411, 19.723], [6.781, 8.011, 24.568], [7.09, 4.861, 19.132], [1.25, 2.828, 20.348], [5.025, 4.056, 24.941], [8.526, 4.058, 24.943], [3.557, 2.328, 19.134], [6.78, 1.289, 23.181], [3.929, 9.856, 19.226], [8.532, 6.865, 24.993], [5.029, 0.175, 23.468], [9.463, 2.936, 18.705], [6.242, 2.894, 16.247], [3.279, 4.012, 22.983], [3.28, 3.771, 20.728], [6.941, 9.176, 20.92], [1.528, 0.176, 23.466], [6.224, 7.721, 19.774], [5.029, 5.426, 23.468], [5.029, 9.306, 24.941], [8.528, 0.177, 23.468], [6.779, 4.011, 22.985], [1.37, 7.863, 20.994], [10.372, 9.319, 20.746], [1.527, 9.306, 24.939], [5.559, 8.595, 14.474], [8.33, 5.251, 21.393], [3.28, 9.26, 22.984], [10.28, 2.762, 24.569], [10.203, 3.937, 20.835], [1.528, 5.426, 23.468], [1.528, 6.866, 24.993], [0.504, 9.292, 15.79], [5.196, 0.571, 17.296], [9.93, 6.537, 12.348], [1.75, 0.566, 17.505], [0.164, 2.275, 13.856], [1.58, 6.434, 14.63], [8.961, 2.614, 15.979], [1.536, 9.359, 17.197], [8.542, 7.701, 18.113], [1.609, 10.4, 21.294], [0.842, 3.769, 16.156], [0.656, 7.192, 9.988], [2.339, 8.494, 11.805], [8.353, 5.365, 16.891], [6.526, 6.007, 15.022], [3.497, 2.358, 16.056], [5.854, 6.932, 13.72], [0.395, 5.845, 15.673], [1.043, 6.198, 17.329], [3.154, 8.583, 16.932], [6.795, 2.389, 18.997], [5.039, 1.63, 15.915], [10.018, 0.107, 19.282], [7.746, 7.169, 16.627], [6.019, 7.196, 17.185], [5.163, 0.676, 14.286], [1.653, 2.773, 18.106], [0.963, 7.145, 11.616], [9.13, 8.955, 14.073], [6.915, 10.459, 19.419]]}, "structure_after_r2SCAN": {"cell_angstrom": [10.5, 10.5, 30.0], "elements": "O O Si O O O O O O O Si O O O Si Si O O Si Si O O Si Si O O Si O Si Si O Si Si Si Si Si O Si Si O Si O Si O O O O O Si O O O O O O Si O O O O O O O Si O O Si O O O O O Hf O O Hf O O O O O Hf Hf Hf O Hf O O O O Hf O O O Hf O O Hf Hf O O O O O O O Hf O O O Hf Hf Hf O O O O O O O O Hf O O O Hf Hf Hf O Hf O Hf O O Hf O O O O Hf Hf Hf O O O O O O O O Mo O O O O O O O O Mo Mo O O O Mo O Mo O O Gd Mo Gd O", "tags": "01011101001011010000100101111100011100000000010100001111011111011111100021121221221111222221221111221121121221112112212122112112122221121122122111111111111111111111111111111", "positions_angstrom": [[8.918, 8.432, 8.185], [7.736, 7.324, 13.081], [9.775, 1.052, 6.952], [8.18, 10.252, 9.926], [8.383, 7.441, 10.499], [5.819, 0.582, 10.795], [4.837, 8.443, 7.783], [9.558, 4.437, 14.403], [6.283, 1.078, 8.399], [0.777, 1.049, 6.364], [5.83, 9.777, 13.495], [5.702, 6.305, 5.355], [1.036, 10.154, 10.203], [4.752, 6.482, 9.746], [7.134, 6.383, 6.227], [1.358, 9.734, 11.737], [3.78, 4.45, 5.1], [2.109, 9.531, 5.24], [1.842, 8.138, 6.081], [5.511, 2.351, 7.754], [7.381, 10.064, 13.359], [2.535, 3.349, 7.054], [4.111, 5.93, 5.751], [7.863, 3.915, 10.154], [6.579, 3.515, 7.531], [0.062, 8.945, 12.338], [0.579, 1.123, 9.698], [4.256, 4.41, 11.441], [8.256, 6.438, 11.786], [7.983, 8.67, 9.538], [4.159, 5.885, 7.375], [8.142, 3.76, 7.253], [2.794, 3.078, 8.623], [0.955, 1.967, 12.46], [2.665, 4.278, 11.296], [9.875, 2.967, 15.002], [8.94, 2.442, 6.652], [2.239, 0.499, 5.938], [9.228, 8.556, 6.595], [8.087, 7.658, 5.825], [5.133, 6.892, 8.218], [8.111, 5.044, 6.228], [3.501, 2.99, 5.789], [4.367, 2.756, 8.822], [4.866, 2.257, 6.279], [0.101, 1.911, 11.056], [2.849, 6.98, 5.432], [6.347, 4.411, 9.923], [3.508, 9.333, 8.113], [3.264, 0.193, 7.219], [6.653, 6.576, 7.77], [2.259, 8.384, 7.65], [6.326, 8.672, 9.748], [1.998, 5.636, 11.849], [2.086, 3.101, 12.23], [5.221, 9.585, 10.57], [0.204, 7.961, 6.138], [2.349, 4.212, 9.698], [7.772, 2.315, 10.407], [6.295, 6.084, 11.844], [5.084, 9.142, 12.129], [1.751, 0.539, 12.594], [8.663, 4.085, 8.764], [7.083, 0.966, 9.866], [3.831, 9.658, 9.692], [8.468, 4.851, 11.32], [5.351, 5.345, 10.734], [1.88, 1.817, 9.058], [0.75, 8.125, 18.543], [9.102, 10.183, 6.343], [2.8, 1.732, 5.007], [9.939, 0.973, 8.572], [10.001, 7.52, 24.363], [3.183, 6.871, 19.506], [8.251, 2.23, 20.977], [6.5, 2.272, 24.366], [1.316, 4.7, 21.139], [1.254, 3.566, 24.737], [3.001, 0.797, 22.976], [4.243, 6.114, 13.523], [9.999, 8.772, 22.78], [3.001, 2.271, 24.363], [2.773, 8.605, 20.75], [7.648, 3.206, 17.416], [4.886, 1.974, 20.91], [4.844, 0.637, 19.393], [8.251, 1.127, 24.79], [3.001, 6.048, 22.978], [6.502, 6.047, 22.977], [8.249, 8.816, 24.738], [8.251, 4.935, 23.265], [8.316, 10.015, 21.193], [10.002, 6.05, 22.974], [1.25, 1.125, 24.788], [4.467, 7.636, 18.273], [4.688, 4.502, 21.076], [9.337, 6.807, 15.393], [8.248, 0.816, 19.538], [3.001, 7.521, 24.365], [4.75, 1.125, 24.789], [9.886, 5.142, 19.415], [7.667, 8.555, 15.823], [10.0, 0.798, 22.977], [2.405, 4.26, 18.887], [8.446, 7.548, 20.659], [4.751, 6.375, 24.79], [1.319, 5.898, 19.374], [6.5, 8.771, 22.781], [10.0, 3.522, 22.783], [4.77, 9.722, 21.152], [6.38, 3.335, 20.69], [8.017, 5.925, 19.497], [6.502, 7.52, 24.364], [6.776, 4.419, 18.997], [0.976, 2.36, 20.22], [4.747, 3.566, 24.738], [8.247, 3.567, 24.74], [3.273, 1.825, 19.05], [6.501, 0.798, 22.978], [3.736, 9.337, 19.021], [8.253, 6.375, 24.79], [4.751, -0.315, 23.265], [9.2, 2.52, 18.587], [5.963, 2.738, 16.177], [3.0, 3.521, 22.78], [3.028, 3.275, 20.579], [6.696, 8.69, 20.74], [1.25, -0.314, 23.262], [5.974, 7.22, 19.644], [4.75, 4.936, 23.265], [4.75, 8.815, 24.738], [8.249, -0.314, 23.264], [6.5, 3.52, 22.782], [1.09, 7.394, 20.839], [10.1, 8.846, 20.546], [1.249, 8.816, 24.736], [5.501, 8.441, 14.428], [8.068, 4.782, 21.18], [3.001, 8.77, 22.78], [10.001, 2.271, 24.366], [9.919, 3.458, 20.656], [1.25, 4.936, 23.265], [1.25, 6.375, 24.79], [0.41, 8.908, 15.648], [4.951, 0.359, 17.166], [9.882, 6.526, 12.394], [1.676, 0.114, 17.36], [0.029, 2.075, 13.776], [1.374, 6.081, 14.563], [8.674, 2.318, 15.839], [1.446, 8.913, 17.066], [8.386, 7.456, 18.083], [1.331, 9.912, 21.097], [0.54, 3.499, 16.072], [0.573, 7.09, 10.009], [2.321, 8.419, 11.76], [8.23, 5.096, 17.036], [6.56, 5.791, 14.907], [3.198, 2.153, 16.019], [5.796, 6.762, 13.693], [0.172, 5.522, 15.607], [0.842, 5.88, 17.243], [3.013, 8.052, 16.773], [6.558, 1.949, 18.836], [4.766, 1.47, 15.837], [9.753, -0.332, 19.092], [7.65, 6.955, 16.556], [5.897, 6.877, 17.05], [5.02, 0.525, 14.221], [1.372, 2.316, 17.983], [0.931, 7.083, 11.634], [9.068, 8.825, 14.081], [6.647, 9.986, 19.244]]}, "run_times": ["melt and quench of 2 cells with the learned potential PET-MAD, 64 runs (173 atoms): 2,677 to 6,083 s each on 4 vCPUs (AMD EPYC, Intel Xeon).", "r²SCAN relaxation in VASP, 128 runs (173 atoms): 1,698 to 10,120 s each on 16 vCPUs (AMD EPYC, Intel Xeon).", "HSE06 single point in VASP, 4 runs (173 atoms): 1,449 to 2,208 s each on 16 vCPUs (AMD EPYC, Intel Xeon)."]}